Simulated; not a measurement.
{"material": "amorphous SiO₂/largely crystalline HfO₂ with an oxide layer of 75% Tm and 25% Po", "family": "dipole layers between amorphous silica and largely crystalline hafnia", "design": {"dopant": "Po", "codopant": "Tm", "share": 75}, "added_cations_1e14_per_cm2": {"Po": 1.81, "Tm": 5.44}, "method": "Learned potentials made this structure. NEP89 quenched the two films, and PET-MAD relaxed them, and then, with every mass set to 25 u, melted the middle of the stack at 5000 K, held it at 3200 K for 4.5 ps, cooled it to 1400 K in 9 ps and then to 100 K, and relaxed it. r²SCAN in our DFT code at 500 eV (PAW, Γ point, dipole correction) then relaxed it for up to 12 steps, towards 0.12 eV/Å. Atoms tagged 0 stayed where the potentials put them, and those tagged 2 moved as one body. The undoped stacks' and crystalline oxides' values were calculated beforehand in our DFT code, with the same PAW files. A threshold shift is the vacuum step of a blank, which is the same stack with a layer of HfO₂, less this stack's. The learned potential is poor for open 4f shells, so it melted Lu in place of Tm, and only the DFT relaxation tells the two apart. There Tm is trivalent, with its 4f electrons held in the core, so their levels are left out of the gap.", "check_against_measurements": "This method missed its check: for six elements, differences between mean shifts were 0.32 V off, where 0.25 was allowed and predicting no change gives 0.44. That supports a large change's direction, and not its size. The other quantities are unchecked. No measured shift was compared for Po. No measured shift was compared for Tm.", "limits": "There is no silicon channel, gate metal or fixed charge, and the layer was put at the interface by hand. The potentials have no explicit long-range electrostatics. PET-MAD's energies favour large dipoles more than r²SCAN's do, so it probably exaggerates differences between layers. The slab's free faces can set its gap. The melt's height is fixed by an assumed volume for each oxide, which the added thickness mostly repeats.", "note": "This is one small glass. Its step scatters from glass to glass by 0.6 to 1.2 V, depending on the layer, so only the mean of many is a prediction. A state's shares are as our DFT code divides it among the atoms, and another division would give other shares.", "caution": "Some of these results are doubtful; see the notes after them.", "zero_of_the_shifts": "The blank only adds HfO₂ to HfO₂, which should shift nothing, yet its vacuum step lies 0.26 ± 0.05 V from that of the stack with no layer, for an unknown cause. So the zero of these shifts is unsure by about that much, and those from the blank were mostly more negative than the measured ones.", "threshold_shift_of_all_cells_V": {"mean": -0.529, "standard_error": 0.073, "cells": 125, "mean_from_the_stack_with_no_layer": -0.262}, "r2SCAN": {"vacuum_step_hafnia_less_silica_eV": -1.22, "slab_gap_eV": 3.771, "highest_filled_state_shares": {"O": 0.92, "Si": 0.0, "Hf": 0.03, "Tm": 0.0, "Po": 0.04}, "lowest_empty_state_shares": {"O": 0.47, "Si": 0.02, "Hf": 0.01, "Tm": 0.02, "Po": 0.49}, "threshold_shift_V": -0.351, "largest_force_left_eV_per_angstrom": 0.242, "dopants": {"Po": {"effective_coordination_number": 3.02, "oxygen_bond_angstrom": 2.032, "share_of_its_oxygens_on_Si": 0.17, "share_of_its_oxygens_on_Hf": 0.33}, "Tm": {"effective_coordination_number": 5.17, "oxygen_bond_angstrom": 2.214, "share_of_its_oxygens_on_Si": 0.38, "share_of_its_oxygens_on_Hf": 0.46}}, "Si_O_Si_bridges": 44, "oxygens_on_one_Si": 8, "O_O_bonds": 0}, "structure_from_the_learned_potentials": {"cell_angstrom": [10.5, 10.5, 29.0], "elements": "O Si Si O O Si Si O O Si O O O O O O Si Si O O O O O Si O O O O O Si O O Si Si Si O O O O O Si O Si O O Si O Si O O O O O O Si Si Si O Si O Si O O O O O Si Si Si O O O O O O O Hf O O Hf Hf O Hf O Hf O O Hf O O O Hf O O Hf O Hf O O Hf O O O O Hf O O O Hf Hf O O O Hf O Hf O Hf O O O Hf O Hf O Hf O O O Hf O O Hf O O Hf O Hf O O O Hf O O O O O O O O Tm O O O Tm O Tm O Tm Po O Tm Po O Tm", "tags": "011101101001001000001100111100000101100011010011010001100011010011011000122121121211212112122221111211222212211222212111211221121211122122112122111111111111111111111", "positions_angstrom": [[3.617, 1.126, 7.428], [0.994, 2.568, 10.32], [8.442, 1.3, 12.072], [8.468, 1.242, 10.455], [2.63, 7.328, 5.601], [7.08, 5.434, 11.511], [4.176, 2.798, 14.073], [6.095, 4.151, 5.838], [7.636, 8.796, 12.235], [1.507, 3.139, 6.224], [9.418, 0.23, 6.055], [1.984, 8.133, 10.144], [2.141, 4.634, 5.985], [0.182, 6.115, 6.047], [5.956, 2.683, 10.164], [10.441, 2.784, 5.892], [6.279, 2.517, 6.028], [1.749, 6.162, 6.377], [7.219, 9.412, 6.907], [8.988, 1.961, 7.978], [1.946, 7.129, 12.762], [0.964, 2.581, 11.9], [2.459, 2.173, 5.327], [8.832, 9.543, 7.008], [6.652, 4.034, 12.192], [5.192, 8.102, 11.377], [8.536, 5.286, 10.82], [6.866, 6.466, 12.747], [9.32, 8.074, 6.611], [2.61, 7.685, 8.697], [4.846, 8.746, 6.368], [6.202, 2.205, 7.627], [6.778, 5.261, 6.829], [9.189, 8.923, 12.759], [9.443, 6.507, 6.983], [0.364, 1.206, 9.679], [6.808, 1.346, 12.311], [1.699, 2.822, 7.819], [9.465, 6.393, 8.614], [7.808, 2.2, 5.576], [1.121, 7.469, 11.409], [6.024, 5.947, 10.376], [3.26, 8.761, 6.144], [0.532, 6.096, 10.796], [5.09, 1.649, 5.312], [9.194, 1.832, 6.353], [2.582, 2.175, 9.988], [6.275, 7.995, 12.638], [9.324, 9.931, 8.506], [0.081, 3.874, 9.722], [3.969, 6.852, 9.01], [2.619, 8.9, 7.622], [6.53, 4.688, 8.328], [2.933, 1.714, 14.371], [5.968, 2.639, 11.768], [3.077, 2.262, 8.455], [6.088, 8.315, 7.274], [6.265, 6.781, 6.784], [9.904, 5.373, 9.916], [3.656, 4.299, 14.349], [3.602, 1.123, 5.797], [4.539, 2.506, 12.509], [8.343, 5.433, 6.484], [1.749, 6.509, 7.985], [9.309, 0.069, 12.695], [10.322, 8.413, 11.718], [5.746, 3.326, 8.705], [9.39, 0.928, 9.161], [5.267, 7.308, 9.941], [5.972, 8.356, 8.907], [3.092, 10.142, 5.294], [4.138, 3.494, 8.555], [1.161, 1.134, 18.044], [0.136, 8.098, 21.682], [0.185, 9.849, 23.637], [0.848, 8.786, 17.663], [1.551, 9.847, 22.162], [8.813, 8.136, 17.845], [3.769, 6.428, 15.972], [6.8, 2.84, 22.181], [10.353, 8.164, 19.408], [5.389, 1.095, 21.692], [7.734, 2.841, 18.372], [3.947, 9.858, 19.772], [9.392, 4.591, 23.273], [7.791, 10.061, 16.251], [8.244, 9.845, 23.702], [10.261, 4.725, 19.573], [3.468, 8.095, 18.029], [7.911, 4.59, 21.894], [6.61, 6.307, 16.4], [6.8, 6.341, 22.18], [2.987, 9.845, 23.697], [8.246, 6.344, 23.702], [1.551, 2.846, 22.16], [6.5, 2.837, 20.083], [4.928, 8.07, 19.618], [5.422, 2.695, 15.104], [8.794, 4.814, 18.002], [6.803, 9.842, 22.176], [3.944, 6.248, 19.581], [5.536, 8.446, 13.996], [5.43, 2.84, 23.653], [5.384, 4.59, 21.694], [1.55, 6.347, 22.162], [2.666, 8.098, 21.878], [1.239, 6.385, 19.531], [7.914, 8.092, 21.889], [9.39, 8.093, 23.272], [5.024, 4.553, 19.618], [6.202, 8.308, 18.06], [5.386, 8.086, 21.694], [8.244, 2.84, 23.706], [9.392, 1.094, 23.271], [5.431, 6.339, 23.653], [2.493, 9.948, 18.265], [0.134, 4.596, 21.681], [5.086, 1.111, 19.586], [1.297, 9.831, 19.994], [9.206, 6.478, 19.774], [0.187, 2.846, 23.638], [2.426, 2.763, 18.447], [6.202, 4.312, 18.025], [4.133, 4.594, 23.275], [5.429, 9.843, 23.643], [2.516, 6.289, 17.789], [3.922, 2.875, 19.871], [2.668, 1.095, 21.876], [9.232, 2.95, 19.782], [4.133, 8.094, 23.275], [6.468, 6.352, 19.931], [6.475, 9.896, 20.058], [10.329, 1.115, 19.578], [2.664, 4.599, 21.878], [0.186, 6.344, 23.639], [7.682, 9.956, 18.36], [0.139, 1.1, 21.68], [4.134, 1.093, 23.273], [8.898, 1.123, 18.139], [1.264, 2.826, 20.083], [7.917, 1.093, 21.886], [7.587, 6.5, 18.216], [2.988, 2.846, 23.689], [2.987, 6.348, 23.694], [6.421, 1.173, 18.089], [8.18, 3.084, 16.275], [9.812, 1.042, 15.365], [3.686, 9.674, 15.993], [9.223, 9.818, 19.785], [1.243, 10.098, 14.564], [5.173, 4.676, 16.119], [8.947, 2.449, 13.114], [3.534, 4.43, 17.746], [9.407, 8.369, 14.243], [5.246, 8.005, 16.071], [0.859, 4.104, 17.905], [0.541, 2.085, 13.818], [3.65, 1.172, 18.041], [2.127, 5.766, 14.42], [3.157, 10.107, 14.131], [1.083, 6.214, 16.304], [10.024, 9.405, 15.928], [7.826, 1.415, 15.128], [0.743, 4.053, 14.588], [10.148, 4.576, 16.257]]}, "structure_after_r2SCAN": {"cell_angstrom": [10.5, 10.5, 29.0], "elements": "O Si Si O O Si Si O O Si O O O O O O Si Si O O O O O Si O O O O O Si O O Si Si Si O O O O O Si O Si O O Si O Si O O O O O O Si Si Si O Si O Si O O O O O Si Si Si O O O O O O O Hf O O Hf Hf O Hf O Hf O O Hf O O O Hf O O Hf O Hf O O Hf O O O O Hf O O O Hf Hf O O O Hf O Hf O Hf O O O Hf O Hf O Hf O O O Hf O O Hf O O Hf O Hf O O O Hf O O O O O O O O Tm O O O Tm O Tm O Tm Po O Tm Po O Tm", "tags": "011101101001001000001100111100000101100011010011010001100011010011011000122121121211212112122221111211222212211222212111211221121211122122112122111111111111111111111", "positions_angstrom": [[3.617, 1.126, 7.428], [1.011, 2.654, 10.395], [8.284, 1.353, 12.01], [8.298, 1.018, 10.43], [2.63, 7.328, 5.601], [7.07, 5.592, 11.572], [4.005, 3.617, 13.905], [6.095, 4.151, 5.838], [7.641, 8.684, 11.846], [1.507, 3.139, 6.224], [9.418, 0.23, 6.055], [1.91, 8.345, 9.981], [2.141, 4.634, 5.985], [0.182, 6.115, 6.047], [5.966, 2.777, 10.188], [10.441, 2.784, 5.892], [6.279, 2.517, 6.028], [1.749, 6.162, 6.377], [7.219, 9.412, 6.907], [8.988, 1.961, 7.978], [1.914, 7.94, 12.568], [1.186, 2.674, 11.974], [2.459, 2.173, 5.327], [8.832, 9.543, 7.008], [6.655, 4.179, 12.238], [5.06, 8.133, 11.295], [8.562, 5.48, 10.95], [6.689, 6.608, 12.808], [9.32, 8.074, 6.611], [2.61, 7.685, 8.697], [4.846, 8.746, 6.368], [6.202, 2.205, 7.627], [6.778, 5.261, 6.829], [9.039, 9.024, 12.609], [9.443, 6.507, 6.983], [0.224, 1.345, 9.836], [6.662, 1.519, 12.336], [1.699, 2.822, 7.819], [9.465, 6.393, 8.614], [7.808, 2.2, 5.576], [1.004, 7.894, 11.252], [6.063, 6.002, 10.37], [3.26, 8.761, 6.144], [0.468, 6.402, 10.88], [5.09, 1.649, 5.312], [9.194, 1.832, 6.353], [2.557, 2.135, 9.974], [6.218, 8.177, 12.465], [9.324, 9.931, 8.506], [0.157, 4.043, 9.886], [3.969, 6.852, 9.01], [2.619, 8.9, 7.622], [6.53, 4.688, 8.328], [2.667, 2.702, 14.289], [5.892, 2.839, 11.778], [3.077, 2.262, 8.455], [6.088, 8.315, 7.274], [6.265, 6.781, 6.784], [9.92, 5.53, 10.007], [3.629, 5.181, 13.836], [3.602, 1.123, 5.797], [4.435, 2.864, 12.484], [8.343, 5.433, 6.484], [1.749, 6.509, 7.985], [8.856, 0.134, 12.941], [10.213, 8.858, 11.498], [5.746, 3.326, 8.705], [9.331, 0.918, 9.182], [5.252, 7.319, 9.912], [5.972, 8.356, 8.907], [3.092, 10.142, 5.294], [4.138, 3.494, 8.555], [0.866, 2.345, 17.552], [-0.181, 9.302, 21.175], [-0.132, 11.053, 23.13], [0.525, 10.006, 17.166], [1.234, 11.052, 21.655], [8.568, 9.256, 17.349], [3.671, 7.435, 15.554], [6.482, 4.045, 21.674], [10.067, 9.326, 18.922], [5.071, 2.3, 21.185], [7.488, 4.028, 17.89], [3.637, 11.036, 19.275], [9.074, 5.796, 22.766], [7.344, 11.013, 15.798], [7.926, 11.049, 23.195], [10.035, 5.896, 19.05], [3.184, 9.28, 17.509], [7.594, 5.795, 21.387], [6.511, 7.458, 15.933], [6.482, 7.546, 21.673], [2.669, 11.05, 23.19], [7.928, 7.549, 23.195], [1.233, 4.051, 21.653], [6.197, 4.019, 19.568], [4.612, 9.244, 19.139], [5.211, 3.614, 14.965], [8.588, 5.982, 17.505], [6.486, 11.047, 21.669], [3.653, 7.413, 19.095], [5.625, 9.03, 13.641], [5.112, 4.045, 23.146], [5.067, 5.794, 21.187], [1.232, 7.552, 21.655], [2.348, 9.302, 21.371], [0.973, 7.605, 19.068], [7.597, 9.297, 21.382], [9.072, 9.298, 22.765], [4.743, 5.706, 19.126], [5.95, 9.41, 17.647], [5.068, 9.291, 21.187], [7.927, 4.045, 23.199], [9.074, 2.298, 22.764], [5.113, 7.543, 23.146], [2.177, 11.128, 17.787], [-0.183, 5.8, 21.174], [4.786, 2.286, 19.062], [0.994, 11.033, 19.49], [8.924, 7.641, 19.305], [-0.13, 4.051, 23.131], [2.143, 3.956, 17.934], [6.024, 5.578, 17.591], [3.816, 5.799, 22.768], [5.112, 11.047, 23.136], [2.321, 7.406, 17.346], [3.621, 4.03, 19.374], [2.351, 2.299, 21.369], [8.968, 4.131, 19.273], [3.816, 9.298, 22.768], [6.156, 7.52, 19.492], [6.156, 11.09, 19.557], [10.032, 2.285, 19.069], [2.347, 5.804, 21.371], [-0.132, 7.549, 23.132], [7.387, 11.09, 17.914], [-0.178, 2.305, 21.173], [3.817, 2.298, 22.766], [8.578, 2.267, 17.672], [0.967, 4.06, 19.56], [7.599, 2.298, 21.379], [7.314, 7.621, 17.799], [2.67, 4.05, 23.182], [2.67, 7.552, 23.187], [6.146, 2.338, 17.577], [7.886, 4.21, 15.806], [9.454, 1.927, 15.181], [3.51, 10.676, 15.251], [8.924, 10.97, 19.304], [0.892, 11.136, 14.221], [5.154, 5.788, 15.613], [8.946, 2.676, 12.638], [3.359, 5.552, 17.272], [9.344, 8.415, 14.078], [5.054, 9.14, 15.633], [0.657, 5.415, 17.372], [0.296, 2.975, 13.824], [3.354, 2.324, 17.518], [2.1, 6.637, 14.144], [2.728, 11.221, 13.55], [0.962, 7.466, 15.829], [9.668, 10.211, 15.418], [7.528, 2.412, 14.868], [0.501, 5.07, 14.328], [9.816, 6.118, 15.68]]}, "notes_on_the_results": {"known_limit": "Where our DFT code holds a lanthanide's 4f shell in the core, it uses pslibrary's PAW files with an added f projector. That projector was set by agreement with VASP, so a repeat in VASP isn't wholly independent. "}, "run_times": ["melt and quench of 2 cells with the learned potential PET-MAD, 64 runs (165 atoms): 2,279 to 7,648 s each on 4 vCPUs (AMD EPYC, Intel Xeon).", "r²SCAN relaxation in our DFT code, 127 runs (165 atoms): 363 to 1,879 s each on 16 vCPUs (AMD EPYC, Intel Xeon).", "HSE06 single point in our DFT code, 4 runs (165 atoms): 775 to 1,304 s each on 16 vCPUs (AMD EPYC, Intel Xeon)."]}